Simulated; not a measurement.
{"formula": "Sr2Al6O11", "space_group": "Pnnm", "property": "shifts of the vibrations at Γ with pressure", "method": {"name": "harmonic modes at Γ, from force constants by perturbation theory in r²SCAN, in cells with 2% less and more volume, with the shape and atoms relaxed", "program": "The DFT code, with our own scripts for the modes and their slopes", "known_error": "In our tests on 14 insulators without moments, half of 62 measured slopes, all under 10 cm⁻¹ per GPa, were met within 0.4, and nine in ten within 1.1."}, "notes": ["A Grüneisen parameter is −d ln ν/d ln V, and a slope is that times the frequency over the bulk modulus, both at zero pressure and 0 K.", "In our tests, two codes' Grüneisen parameters differed by up to 0.15 for lines above 170 cm⁻¹, and mostly by up to 0.4 for those from 90 to 150, and none under 90 was compared. For a line near 90 cm⁻¹ that pressure softens fast, they were −5.9 and −4.4.", "Polar modes are taken at their transverse frequencies.", "The remaining notes are on the crystal's structure and ground state.", "The gap in r²SCAN is typically 20 to 30% too narrow, by our tests."], "values": {"highest_mode_slope_cm-1_per_GPa": 6.1, "highest_mode_gruneisen_parameter": 0.76, "least_gruneisen_parameter_of_modes_from_50_cm-1": -0.03, "modes": [{"frequency_cm-1": 51, "symmetry": "B2g", "allowed_in": "Raman", "gruneisen_parameter": 0.3, "slope_cm-1_per_GPa": 0.1, "kinetic_energy_and_motion": "Sr 73%, O 15%"}, {"frequency_cm-1": 51, "symmetry": "B2u", "allowed_in": "infrared", "gruneisen_parameter": 1.9, "slope_cm-1_per_GPa": 0.8, "kinetic_energy_and_motion": "Sr 49%, O 26%, Al 26%"}, {"frequency_cm-1": 53, "symmetry": "B3g", "allowed_in": "Raman", "gruneisen_parameter": 1.8, "slope_cm-1_per_GPa": 0.8, "kinetic_energy_and_motion": "Sr 58%, O 35%"}, {"frequency_cm-1": 59, "symmetry": "Au", "allowed_in": "neither Raman nor infrared", "gruneisen_parameter": 1.6, "slope_cm-1_per_GPa": 0.8, "kinetic_energy_and_motion": "O 46%, Al 42%"}, {"frequency_cm-1": 64, "symmetry": "Au", "allowed_in": "neither Raman nor infrared", "gruneisen_parameter": 1.6, "slope_cm-1_per_GPa": 0.9, "kinetic_energy_and_motion": "Sr 58%, O 35%"}, {"frequency_cm-1": 72, "symmetry": "Ag", "allowed_in": "Raman", "gruneisen_parameter": 1.5, "slope_cm-1_per_GPa": 0.9, "kinetic_energy_and_motion": "Sr 61%, O 21%, Al 18%"}, {"frequency_cm-1": 80, "symmetry": "B3u", "allowed_in": "infrared", "gruneisen_parameter": 3.1, "slope_cm-1_per_GPa": 2.0, "kinetic_energy_and_motion": "Sr 41%, O 34%, Al 25%"}, {"frequency_cm-1": 84, "symmetry": "B1g", "allowed_in": "Raman", "gruneisen_parameter": 3.6, "slope_cm-1_per_GPa": 2.5, "kinetic_energy_and_motion": "Sr 88%"}, {"frequency_cm-1": 87, "symmetry": "B1u", "allowed_in": "infrared", "gruneisen_parameter": 1.6, "slope_cm-1_per_GPa": 1.1, "kinetic_energy_and_motion": "Sr 60%, O 25%"}, {"frequency_cm-1": 90, "symmetry": "B3u", "allowed_in": "infrared", "gruneisen_parameter": 3.5, "slope_cm-1_per_GPa": 2.6, "kinetic_energy_and_motion": "Sr 75%, O 17%"}, {"frequency_cm-1": 90, "symmetry": "B2u", "allowed_in": "infrared", "gruneisen_parameter": 3.9, "slope_cm-1_per_GPa": 2.9, "kinetic_energy_and_motion": "Sr 80%, O 16%"}, {"frequency_cm-1": 91, "symmetry": "Ag", "allowed_in": "Raman", "gruneisen_parameter": 3.2, "slope_cm-1_per_GPa": 2.4, "kinetic_energy_and_motion": "Sr 84%"}, {"frequency_cm-1": 93, "symmetry": "B2g", "allowed_in": "Raman", "gruneisen_parameter": 2.9, "slope_cm-1_per_GPa": 2.2, "kinetic_energy_and_motion": "Sr 48%, O 36%, Al 16%"}, {"frequency_cm-1": 100, "symmetry": "B1g", "allowed_in": "Raman", "gruneisen_parameter": 2.9, "slope_cm-1_per_GPa": 2.4, "kinetic_energy_and_motion": "Sr 83%"}, {"frequency_cm-1": 102, "symmetry": "B3u", "allowed_in": "infrared", "gruneisen_parameter": 1.6, "slope_cm-1_per_GPa": 1.4, "kinetic_energy_and_motion": "Sr 74%, O 20%"}, {"frequency_cm-1": 108, "symmetry": "B2u", "allowed_in": "infrared", "gruneisen_parameter": 3.2, "slope_cm-1_per_GPa": 2.9, "kinetic_energy_and_motion": "Sr 72%, O 16%"}, {"frequency_cm-1": 110, "symmetry": "B1u", "allowed_in": "infrared", "gruneisen_parameter": 1.9, "slope_cm-1_per_GPa": 1.7, "kinetic_energy_and_motion": "Sr 45%, O 31%, Al 24%"}, {"frequency_cm-1": 110, "symmetry": "Ag", "allowed_in": "Raman", "gruneisen_parameter": 1.3, "slope_cm-1_per_GPa": 1.2, "kinetic_energy_and_motion": "O 49%, Sr 44%"}, {"frequency_cm-1": 112, "symmetry": "B3g", "allowed_in": "Raman", "gruneisen_parameter": 2.7, "slope_cm-1_per_GPa": 2.5, "kinetic_energy_and_motion": "Sr 46%, O 38%, Al 16%"}, {"frequency_cm-1": 116, "symmetry": "B1g", "allowed_in": "Raman", "gruneisen_parameter": 1.8, "slope_cm-1_per_GPa": 1.8, "kinetic_energy_and_motion": "Sr 65%, O 20%"}, {"frequency_cm-1": 116, "symmetry": "B2u", "allowed_in": "infrared", "gruneisen_parameter": 1.7, "slope_cm-1_per_GPa": 1.6, "kinetic_energy_and_motion": "Sr 54%, O 28%, Al 18%"}, {"frequency_cm-1": 120, "symmetry": "B3u", "allowed_in": "infrared", "gruneisen_parameter": 1.6, "slope_cm-1_per_GPa": 1.5, "kinetic_energy_and_motion": "O 50%, Al 34%, Sr 16%"}, {"frequency_cm-1": 125, "symmetry": "B1g", "allowed_in": "Raman", "gruneisen_parameter": 1.5, "slope_cm-1_per_GPa": 1.6, "kinetic_energy_and_motion": "Sr 74%, O 18%"}, {"frequency_cm-1": 127, "symmetry": "Au", "allowed_in": "neither Raman nor infrared", "gruneisen_parameter": 1.9, "slope_cm-1_per_GPa": 1.9, "kinetic_energy_and_motion": "Sr 40%, O 38%, Al 22%"}, {"frequency_cm-1": 133, "symmetry": "Ag", "allowed_in": "Raman", "gruneisen_parameter": 2.3, "slope_cm-1_per_GPa": 2.5, "kinetic_energy_and_motion": "Sr 68%, O 24%"}, {"frequency_cm-1": 133, "symmetry": "B3u", "allowed_in": "infrared", "gruneisen_parameter": 2.1, "slope_cm-1_per_GPa": 2.3, "kinetic_energy_and_motion": "Sr 76%, O 16%"}, {"frequency_cm-1": 133, "symmetry": "B3g", "allowed_in": "Raman", "gruneisen_parameter": 1.2, "slope_cm-1_per_GPa": 1.3, "kinetic_energy_and_motion": "Sr 59%, O 26%, Al 15%"}, {"frequency_cm-1": 142, "symmetry": "Ag", "allowed_in": "Raman", "gruneisen_parameter": 3.8, "slope_cm-1_per_GPa": 4.5, "kinetic_energy_and_motion": "Sr 58%, O 37%"}, {"frequency_cm-1": 143, "symmetry": "Au", "allowed_in": "neither Raman nor infrared", "gruneisen_parameter": 2.0, "slope_cm-1_per_GPa": 2.4, "kinetic_energy_and_motion": "Sr 75%, O 17%"}, {"frequency_cm-1": 143, "symmetry": "B2g", "allowed_in": "Raman", "gruneisen_parameter": 1.7, "slope_cm-1_per_GPa": 2.0, "kinetic_energy_and_motion": "Sr 56%, O 28%, Al 17%"}, {"frequency_cm-1": 148, "symmetry": "B1u", "allowed_in": "infrared", "gruneisen_parameter": 1.6, "slope_cm-1_per_GPa": 1.9, "kinetic_energy_and_motion": "Sr 40%, O 36%, Al 25%"}, {"frequency_cm-1": 150, "symmetry": "B2u", "allowed_in": "infrared", "gruneisen_parameter": 2.6, "slope_cm-1_per_GPa": 3.2, "kinetic_energy_and_motion": "Sr 45%, O 39%, Al 16%"}, {"frequency_cm-1": 155, "symmetry": "B3u", "allowed_in": "infrared", "gruneisen_parameter": 2.2, "slope_cm-1_per_GPa": 2.9, "kinetic_energy_and_motion": "O 79%"}, {"frequency_cm-1": 170, "symmetry": "B2g", "allowed_in": "Raman", "gruneisen_parameter": 0.84, "slope_cm-1_per_GPa": 1.2, "kinetic_energy_and_motion": "O 56%, Al 40%"}, {"frequency_cm-1": 176, "symmetry": "Ag", "allowed_in": "Raman", "gruneisen_parameter": 1.21, "slope_cm-1_per_GPa": 1.8, "kinetic_energy_and_motion": "Sr 64%, O 30%"}, {"frequency_cm-1": 176, "symmetry": "B3g", "allowed_in": "Raman", "gruneisen_parameter": 1.45, "slope_cm-1_per_GPa": 2.1, "kinetic_energy_and_motion": "O 51%, Sr 29%, Al 20%"}, {"frequency_cm-1": 183, "symmetry": "B2u", "allowed_in": "infrared", "gruneisen_parameter": 1.52, "slope_cm-1_per_GPa": 2.3, "kinetic_energy_and_motion": "O 42%, Sr 39%, Al 19%"}, {"frequency_cm-1": 183, "symmetry": "B1g", "allowed_in": "Raman", "gruneisen_parameter": 2.68, "slope_cm-1_per_GPa": 4.1, "kinetic_energy_and_motion": "Sr 56%, O 39%"}, {"frequency_cm-1": 192, "symmetry": "B3u", "allowed_in": "infrared", "gruneisen_parameter": 0.7, "slope_cm-1_per_GPa": 1.1, "kinetic_energy_and_motion": "Sr 39%, Al 34%, O 27%"}, {"frequency_cm-1": 193, "symmetry": "B2g", "allowed_in": "Raman", "gruneisen_parameter": 1.4, "slope_cm-1_per_GPa": 2.2, "kinetic_energy_and_motion": "O 75%, Al 15%"}, {"frequency_cm-1": 195, "symmetry": "B1u", "allowed_in": "infrared", "gruneisen_parameter": 1.25, "slope_cm-1_per_GPa": 2.0, "kinetic_energy_and_motion": "O 68%, Al 22%"}, {"frequency_cm-1": 200, "symmetry": "B2u", "allowed_in": "infrared", "gruneisen_parameter": 1.0, "slope_cm-1_per_GPa": 1.6, "kinetic_energy_and_motion": "O 73%, Al 19%"}, {"frequency_cm-1": 201, "symmetry": "B3g", "allowed_in": "Raman", "gruneisen_parameter": 0.32, "slope_cm-1_per_GPa": 0.5, "kinetic_energy_and_motion": "Al 51%, O 47%"}, {"frequency_cm-1": 209, "symmetry": "B1g", "allowed_in": "Raman", "gruneisen_parameter": 0.95, "slope_cm-1_per_GPa": 1.6, "kinetic_energy_and_motion": "O 67%, Al 23%"}, {"frequency_cm-1": 210, "symmetry": "Au", "allowed_in": "neither Raman nor infrared", "gruneisen_parameter": 0.43, "slope_cm-1_per_GPa": 0.8, "kinetic_energy_and_motion": "O 55%, Al 35%"}, {"frequency_cm-1": 215, "symmetry": "B3u", "allowed_in": "infrared", "gruneisen_parameter": 1.29, "slope_cm-1_per_GPa": 2.3, "kinetic_energy_and_motion": "O 54%, Al 26%, Sr 20%"}, {"frequency_cm-1": 222, "symmetry": "B1u", "allowed_in": "infrared", "gruneisen_parameter": 0.85, "slope_cm-1_per_GPa": 1.6, "kinetic_energy_and_motion": "O 57%, Al 39%"}, {"frequency_cm-1": 225, "symmetry": "B2g", "allowed_in": "Raman", "gruneisen_parameter": 0.58, "slope_cm-1_per_GPa": 1.1, "kinetic_energy_and_motion": "Al 52%, O 44%"}, {"frequency_cm-1": 230, "symmetry": "Ag", "allowed_in": "Raman", "gruneisen_parameter": 0.85, "slope_cm-1_per_GPa": 1.6, "kinetic_energy_and_motion": "O 70%, Al 24%"}, {"frequency_cm-1": 231, "symmetry": "B2u", "allowed_in": "infrared", "gruneisen_parameter": 1.73, "slope_cm-1_per_GPa": 3.3, "kinetic_energy_and_motion": "O 54%, Al 41%"}, {"frequency_cm-1": 238, "symmetry": "B3u", "allowed_in": "infrared", "gruneisen_parameter": 1.36, "slope_cm-1_per_GPa": 2.7, "kinetic_energy_and_motion": "Al 63%, O 36%"}, {"frequency_cm-1": 238, "symmetry": "B1g", "allowed_in": "Raman", "gruneisen_parameter": 1.17, "slope_cm-1_per_GPa": 2.3, "kinetic_energy_and_motion": "O 78%, Al 17%"}, {"frequency_cm-1": 241, "symmetry": "B1g", "allowed_in": "Raman", "gruneisen_parameter": 0.76, "slope_cm-1_per_GPa": 1.5, "kinetic_energy_and_motion": "O 71%, Al 17%"}, {"frequency_cm-1": 244, "symmetry": "B2u", "allowed_in": "infrared", "gruneisen_parameter": 1.18, "slope_cm-1_per_GPa": 2.4, "kinetic_energy_and_motion": "O 52%, Al 44%"}, {"frequency_cm-1": 247, "symmetry": "Ag", "allowed_in": "Raman", "gruneisen_parameter": 1.35, "slope_cm-1_per_GPa": 2.8, "kinetic_energy_and_motion": "O 81%"}, {"frequency_cm-1": 252, "symmetry": "B2g", "allowed_in": "Raman", "gruneisen_parameter": 0.19, "slope_cm-1_per_GPa": 0.4, "kinetic_energy_and_motion": "O 63%, Al 36%"}, {"frequency_cm-1": 254, "symmetry": "B2u", "allowed_in": "infrared", "gruneisen_parameter": 0.5, "slope_cm-1_per_GPa": 1.1, "kinetic_energy_and_motion": "O 69%, Al 29%"}, {"frequency_cm-1": 258, "symmetry": "Au", "allowed_in": "neither Raman nor infrared", "gruneisen_parameter": 0.34, "slope_cm-1_per_GPa": 0.7, "kinetic_energy_and_motion": "Al 52%, O 47%"}, {"frequency_cm-1": 264, "symmetry": "B3g", "allowed_in": "Raman", "gruneisen_parameter": -0.03, "slope_cm-1_per_GPa": -0.1, "kinetic_energy_and_motion": "Al 55%, O 45%"}, {"frequency_cm-1": 271, "symmetry": "B3g", "allowed_in": "Raman", "gruneisen_parameter": 0.52, "slope_cm-1_per_GPa": 1.2, "kinetic_energy_and_motion": "O 51%, Al 48%"}, {"frequency_cm-1": 273, "symmetry": "B1g", "allowed_in": "Raman", "gruneisen_parameter": 0.7, "slope_cm-1_per_GPa": 1.6, "kinetic_energy_and_motion": "O 81%, Al 17%"}, {"frequency_cm-1": 274, "symmetry": "B3u", "allowed_in": "infrared", "gruneisen_parameter": 1.22, "slope_cm-1_per_GPa": 2.8, "kinetic_energy_and_motion": "O 73%, Al 23%"}, {"frequency_cm-1": 275, "symmetry": "B2g", "allowed_in": "Raman", "gruneisen_parameter": 0.65, "slope_cm-1_per_GPa": 1.5, "kinetic_energy_and_motion": "O 57%, Al 42%"}, {"frequency_cm-1": 278, "symmetry": "B1u", "allowed_in": "infrared", "gruneisen_parameter": 0.53, "slope_cm-1_per_GPa": 1.2, "kinetic_energy_and_motion": "O 56%, Al 42%"}, {"frequency_cm-1": 278, "symmetry": "Ag", "allowed_in": "Raman", "gruneisen_parameter": 0.62, "slope_cm-1_per_GPa": 1.4, "kinetic_energy_and_motion": "O 60%, Al 39%"}, {"frequency_cm-1": 286, "symmetry": "B3g", "allowed_in": "Raman", "gruneisen_parameter": 0.32, "slope_cm-1_per_GPa": 0.8, "kinetic_energy_and_motion": "O 62%, Al 35%"}, {"frequency_cm-1": 290, "symmetry": "B1u", "allowed_in": "infrared", "gruneisen_parameter": 0.7, "slope_cm-1_per_GPa": 1.7, "kinetic_energy_and_motion": "O 73%, Al 27%"}, {"frequency_cm-1": 294, "symmetry": "Au", "allowed_in": "neither Raman nor infrared", "gruneisen_parameter": 0.65, "slope_cm-1_per_GPa": 1.6, "kinetic_energy_and_motion": "O 68%, Al 30%"}, {"frequency_cm-1": 295, "symmetry": "Au", "allowed_in": "neither Raman nor infrared", "gruneisen_parameter": 1.31, "slope_cm-1_per_GPa": 3.2, "kinetic_energy_and_motion": "O 84%"}, {"frequency_cm-1": 297, "symmetry": "B1g", "allowed_in": "Raman", "gruneisen_parameter": 1.14, "slope_cm-1_per_GPa": 2.8, "kinetic_energy_and_motion": "O 75%, Al 24%"}, {"frequency_cm-1": 298, "symmetry": "B3g", "allowed_in": "Raman", "gruneisen_parameter": 1.06, "slope_cm-1_per_GPa": 2.6, "kinetic_energy_and_motion": "O 72%, Al 28%"}, {"frequency_cm-1": 302, "symmetry": "Au", "allowed_in": "neither Raman nor infrared", "gruneisen_parameter": 0.3, "slope_cm-1_per_GPa": 0.8, "kinetic_energy_and_motion": "Al 60%, O 39%"}, {"frequency_cm-1": 305, "symmetry": "B2u", "allowed_in": "infrared", "gruneisen_parameter": 0.9, "slope_cm-1_per_GPa": 2.3, "kinetic_energy_and_motion": "O 67%, Al 32%"}, {"frequency_cm-1": 310, "symmetry": "B3g", "allowed_in": "Raman", "gruneisen_parameter": 0.61, "slope_cm-1_per_GPa": 1.6, "kinetic_energy_and_motion": "O 67%, Al 33%"}, {"frequency_cm-1": 312, "symmetry": "Au", "allowed_in": "neither Raman nor infrared", "gruneisen_parameter": 0.44, "slope_cm-1_per_GPa": 1.1, "kinetic_energy_and_motion": "O 56%, Al 44%"}, {"frequency_cm-1": 313, "symmetry": "B1u", "allowed_in": "infrared", "gruneisen_parameter": 0.33, "slope_cm-1_per_GPa": 0.8, "kinetic_energy_and_motion": "O 51%, Al 47%"}, {"frequency_cm-1": 321, "symmetry": "B2g", "allowed_in": "Raman", "gruneisen_parameter": 0.35, "slope_cm-1_per_GPa": 0.9, "kinetic_energy_and_motion": "O 60%, Al 39%"}, {"frequency_cm-1": 321, "symmetry": "B3u", "allowed_in": "infrared", "gruneisen_parameter": 0.66, "slope_cm-1_per_GPa": 1.8, "kinetic_energy_and_motion": "Al 51%, O 46%"}, {"frequency_cm-1": 321, "symmetry": "B2u", "allowed_in": "infrared", "gruneisen_parameter": 1.11, "slope_cm-1_per_GPa": 3.0, "kinetic_energy_and_motion": "O 58%, Al 41%"}, {"frequency_cm-1": 323, "symmetry": "Ag", "allowed_in": "Raman", "gruneisen_parameter": 0.73, "slope_cm-1_per_GPa": 1.9, "kinetic_energy_and_motion": "O 82%, Al 17%"}, {"frequency_cm-1": 327, "symmetry": "B2u", "allowed_in": "infrared", "gruneisen_parameter": 0.61, "slope_cm-1_per_GPa": 1.6, "kinetic_energy_and_motion": "Al 79%, O 21%"}, {"frequency_cm-1": 328, "symmetry": "B3u", "allowed_in": "infrared", "gruneisen_parameter": 0.6, "slope_cm-1_per_GPa": 1.6, "kinetic_energy_and_motion": "Al 62%, O 38%"}, {"frequency_cm-1": 339, "symmetry": "B3u", "allowed_in": "infrared", "gruneisen_parameter": 1.08, "slope_cm-1_per_GPa": 3.0, "kinetic_energy_and_motion": "O 60%, Al 38%"}, {"frequency_cm-1": 340, "symmetry": "Ag", "allowed_in": "Raman", "gruneisen_parameter": 1.28, "slope_cm-1_per_GPa": 3.6, "kinetic_energy_and_motion": "O 77%, Al 23%"}, {"frequency_cm-1": 352, "symmetry": "B3u", "allowed_in": "infrared", "gruneisen_parameter": 0.95, "slope_cm-1_per_GPa": 2.8, "kinetic_energy_and_motion": "O 78%, Al 20%"}, {"frequency_cm-1": 352, "symmetry": "B2u", "allowed_in": "infrared", "gruneisen_parameter": 0.37, "slope_cm-1_per_GPa": 1.1, "kinetic_energy_and_motion": "O 72%, Al 27%"}, {"frequency_cm-1": 360, "symmetry": "B3u", "allowed_in": "infrared", "gruneisen_parameter": 1.13, "slope_cm-1_per_GPa": 3.4, "kinetic_energy_and_motion": "O 58%, Al 40%"}, {"frequency_cm-1": 360, "symmetry": "B1u", "allowed_in": "infrared", "gruneisen_parameter": 0.76, "slope_cm-1_per_GPa": 2.3, "kinetic_energy_and_motion": "O 57%, Al 43%"}, {"frequency_cm-1": 365, "symmetry": "B2g", "allowed_in": "Raman", "gruneisen_parameter": 0.47, "slope_cm-1_per_GPa": 1.4, "kinetic_energy_and_motion": "O 62%, Al 38%"}, {"frequency_cm-1": 370, "symmetry": "B1g", "allowed_in": "Raman", "gruneisen_parameter": 0.68, "slope_cm-1_per_GPa": 2.1, "kinetic_energy_and_motion": "O 67%, Al 33%"}, {"frequency_cm-1": 371, "symmetry": "B2g", "allowed_in": "Raman", "gruneisen_parameter": 0.91, "slope_cm-1_per_GPa": 2.8, "kinetic_energy_and_motion": "O 94%; stretches Al–O"}, {"frequency_cm-1": 372, "symmetry": "B3g", "allowed_in": "Raman", "gruneisen_parameter": 0.91, "slope_cm-1_per_GPa": 2.8, "kinetic_energy_and_motion": "O 96%; stretches Al–O"}, {"frequency_cm-1": 379, "symmetry": "B2u", "allowed_in": "infrared", "gruneisen_parameter": 1.15, "slope_cm-1_per_GPa": 3.6, "kinetic_energy_and_motion": "O 52%, Al 46%"}, {"frequency_cm-1": 380, "symmetry": "B1g", "allowed_in": "Raman", "gruneisen_parameter": 0.92, "slope_cm-1_per_GPa": 2.9, "kinetic_energy_and_motion": "O 68%, Al 32%"}, {"frequency_cm-1": 385, "symmetry": "Ag", "allowed_in": "Raman", "gruneisen_parameter": 0.87, "slope_cm-1_per_GPa": 2.8, "kinetic_energy_and_motion": "O 72%, Al 28%"}, {"frequency_cm-1": 386, "symmetry": "Au", "allowed_in": "neither Raman nor infrared", "gruneisen_parameter": 0.77, "slope_cm-1_per_GPa": 2.5, "kinetic_energy_and_motion": "Al 53%, O 47%"}, {"frequency_cm-1": 387, "symmetry": "B2g", "allowed_in": "Raman", "gruneisen_parameter": 0.69, "slope_cm-1_per_GPa": 2.2, "kinetic_energy_and_motion": "O 70%, Al 30%"}, {"frequency_cm-1": 387, "symmetry": "Ag", "allowed_in": "Raman", "gruneisen_parameter": 0.67, "slope_cm-1_per_GPa": 2.1, "kinetic_energy_and_motion": "O 80%, Al 19%"}, {"frequency_cm-1": 389, "symmetry": "B3g", "allowed_in": "Raman", "gruneisen_parameter": 0.5, "slope_cm-1_per_GPa": 1.6, "kinetic_energy_and_motion": "O 68%, Al 32%"}, {"frequency_cm-1": 390, "symmetry": "B3u", "allowed_in": "infrared", "gruneisen_parameter": 0.71, "slope_cm-1_per_GPa": 2.3, "kinetic_energy_and_motion": "O 75%, Al 25%"}, {"frequency_cm-1": 393, "symmetry": "B1g", "allowed_in": "Raman", "gruneisen_parameter": 0.9, "slope_cm-1_per_GPa": 3.0, "kinetic_energy_and_motion": "O 84%, Al 16%"}, {"frequency_cm-1": 394, "symmetry": "B2u", "allowed_in": "infrared", "gruneisen_parameter": 1.3, "slope_cm-1_per_GPa": 4.2, "kinetic_energy_and_motion": "O 80%, Al 20%"}, {"frequency_cm-1": 396, "symmetry": "B1u", "allowed_in": "infrared", "gruneisen_parameter": 0.62, "slope_cm-1_per_GPa": 2.0, "kinetic_energy_and_motion": "O 53%, Al 47%"}, {"frequency_cm-1": 397, "symmetry": "B3g", "allowed_in": "Raman", "gruneisen_parameter": 0.5, "slope_cm-1_per_GPa": 1.6, "kinetic_energy_and_motion": "Al 60%, O 40%"}, {"frequency_cm-1": 400, "symmetry": "Au", "allowed_in": "neither Raman nor infrared", "gruneisen_parameter": 0.28, "slope_cm-1_per_GPa": 0.9, "kinetic_energy_and_motion": "O 52%, Al 48%"}, {"frequency_cm-1": 400, "symmetry": "B3u", "allowed_in": "infrared", "gruneisen_parameter": 0.82, "slope_cm-1_per_GPa": 2.7, "kinetic_energy_and_motion": "O 59%, Al 41%"}, {"frequency_cm-1": 403, "symmetry": "B2u", "allowed_in": "infrared", "gruneisen_parameter": 0.59, "slope_cm-1_per_GPa": 2.0, "kinetic_energy_and_motion": "O 59%, Al 41%"}, {"frequency_cm-1": 415, "symmetry": "Au", "allowed_in": "neither Raman nor infrared", "gruneisen_parameter": 0.65, "slope_cm-1_per_GPa": 2.2, "kinetic_energy_and_motion": "O 56%, Al 44%"}, {"frequency_cm-1": 417, "symmetry": "B1u", "allowed_in": "infrared", "gruneisen_parameter": 0.64, "slope_cm-1_per_GPa": 2.2, "kinetic_energy_and_motion": "O 56%, Al 44%"}, {"frequency_cm-1": 422, "symmetry": "Ag", "allowed_in": "Raman", "gruneisen_parameter": 1.02, "slope_cm-1_per_GPa": 3.6, "kinetic_energy_and_motion": "O 83%, Al 16%"}, {"frequency_cm-1": 426, "symmetry": "B1g", "allowed_in": "Raman", "gruneisen_parameter": 1.14, "slope_cm-1_per_GPa": 4.0, "kinetic_energy_and_motion": "O 88%"}, {"frequency_cm-1": 428, "symmetry": "B2u", "allowed_in": "infrared", "gruneisen_parameter": 0.68, "slope_cm-1_per_GPa": 2.4, "kinetic_energy_and_motion": "O 68%, Al 31%"}, {"frequency_cm-1": 429, "symmetry": "B2g", "allowed_in": "Raman", "gruneisen_parameter": 0.48, "slope_cm-1_per_GPa": 1.7, "kinetic_energy_and_motion": "Al 51%, O 49%"}, {"frequency_cm-1": 433, "symmetry": "B2g", "allowed_in": "Raman", "gruneisen_parameter": 0.79, "slope_cm-1_per_GPa": 2.9, "kinetic_energy_and_motion": "Al 57%, O 42%"}, {"frequency_cm-1": 435, "symmetry": "B3u", "allowed_in": "infrared", "gruneisen_parameter": 0.68, "slope_cm-1_per_GPa": 2.5, "kinetic_energy_and_motion": "O 62%, Al 38%"}, {"frequency_cm-1": 435, "symmetry": "B3g", "allowed_in": "Raman", "gruneisen_parameter": 0.63, "slope_cm-1_per_GPa": 2.3, "kinetic_energy_and_motion": "Al 56%, O 43%"}, {"frequency_cm-1": 436, "symmetry": "B1u", "allowed_in": "infrared", "gruneisen_parameter": 0.52, "slope_cm-1_per_GPa": 1.9, "kinetic_energy_and_motion": "O 51%, Al 49%"}, {"frequency_cm-1": 440, "symmetry": "B2u", "allowed_in": "infrared", "gruneisen_parameter": 0.66, "slope_cm-1_per_GPa": 2.4, "kinetic_energy_and_motion": "O 67%, Al 33%"}, {"frequency_cm-1": 444, "symmetry": "Ag", "allowed_in": "Raman", "gruneisen_parameter": 0.65, "slope_cm-1_per_GPa": 2.4, "kinetic_energy_and_motion": "O 67%, Al 32%"}, {"frequency_cm-1": 445, "symmetry": "B3u", "allowed_in": "infrared", "gruneisen_parameter": 0.65, "slope_cm-1_per_GPa": 2.4, "kinetic_energy_and_motion": "O 61%, Al 38%"}, {"frequency_cm-1": 446, "symmetry": "B1g", "allowed_in": "Raman", "gruneisen_parameter": 0.73, "slope_cm-1_per_GPa": 2.7, "kinetic_energy_and_motion": "O 72%, Al 28%"}, {"frequency_cm-1": 463, "symmetry": "B1u", "allowed_in": "infrared", "gruneisen_parameter": 0.62, "slope_cm-1_per_GPa": 2.4, "kinetic_energy_and_motion": "O 60%, Al 40%"}, {"frequency_cm-1": 464, "symmetry": "Au", "allowed_in": "neither Raman nor infrared", "gruneisen_parameter": 0.7, "slope_cm-1_per_GPa": 2.7, "kinetic_energy_and_motion": "O 54%, Al 46%; stretches Al–O"}, {"frequency_cm-1": 465, "symmetry": "Ag", "allowed_in": "Raman", "gruneisen_parameter": 0.97, "slope_cm-1_per_GPa": 3.7, "kinetic_energy_and_motion": "O 79%, Al 20%"}, {"frequency_cm-1": 466, "symmetry": "Ag", "allowed_in": "Raman", "gruneisen_parameter": 0.5, "slope_cm-1_per_GPa": 1.9, "kinetic_energy_and_motion": "O 66%, Al 34%"}, {"frequency_cm-1": 468, "symmetry": "B3u", "allowed_in": "infrared", "gruneisen_parameter": 0.88, "slope_cm-1_per_GPa": 3.4, "kinetic_energy_and_motion": "O 69%, Al 30%"}, {"frequency_cm-1": 471, "symmetry": "B1g", "allowed_in": "Raman", "gruneisen_parameter": 0.52, "slope_cm-1_per_GPa": 2.0, "kinetic_energy_and_motion": "O 76%, Al 24%"}, {"frequency_cm-1": 471, "symmetry": "Au", "allowed_in": "neither Raman nor infrared", "gruneisen_parameter": 0.86, "slope_cm-1_per_GPa": 3.4, "kinetic_energy_and_motion": "O 80%, Al 20%; stretches Al–O"}, {"frequency_cm-1": 473, "symmetry": "B1u", "allowed_in": "infrared", "gruneisen_parameter": 0.85, "slope_cm-1_per_GPa": 3.3, "kinetic_energy_and_motion": "O 75%, Al 25%; stretches Al–O"}, {"frequency_cm-1": 478, "symmetry": "B3g", "allowed_in": "Raman", "gruneisen_parameter": 0.72, "slope_cm-1_per_GPa": 2.8, "kinetic_energy_and_motion": "O 77%, Al 23%"}, {"frequency_cm-1": 478, "symmetry": "B2g", "allowed_in": "Raman", "gruneisen_parameter": 0.66, "slope_cm-1_per_GPa": 2.6, "kinetic_energy_and_motion": "O 76%, Al 24%"}, {"frequency_cm-1": 490, "symmetry": "Ag", "allowed_in": "Raman", "gruneisen_parameter": 0.72, "slope_cm-1_per_GPa": 2.9, "kinetic_energy_and_motion": "O 68%, Al 32%"}, {"frequency_cm-1": 490, "symmetry": "B1g", "allowed_in": "Raman", "gruneisen_parameter": 0.64, "slope_cm-1_per_GPa": 2.6, "kinetic_energy_and_motion": "O 70%, Al 30%"}, {"frequency_cm-1": 492, "symmetry": "B2g", "allowed_in": "Raman", "gruneisen_parameter": 1.16, "slope_cm-1_per_GPa": 4.7, "kinetic_energy_and_motion": "Al 57%, O 43%; stretches Al–O"}, {"frequency_cm-1": 492, "symmetry": "B3g", "allowed_in": "Raman", "gruneisen_parameter": 1.14, "slope_cm-1_per_GPa": 4.7, "kinetic_energy_and_motion": "Al 61%, O 39%; stretches Al–O"}, {"frequency_cm-1": 493, "symmetry": "B2u", "allowed_in": "infrared", "gruneisen_parameter": 1.1, "slope_cm-1_per_GPa": 4.5, "kinetic_energy_and_motion": "Al 62%, O 38%; stretches Al–O"}, {"frequency_cm-1": 494, "symmetry": "B3u", "allowed_in": "infrared", "gruneisen_parameter": 1.1, "slope_cm-1_per_GPa": 4.5, "kinetic_energy_and_motion": "Al 60%, O 39%; stretches Al–O"}, {"frequency_cm-1": 501, "symmetry": "B3g", "allowed_in": "Raman", "gruneisen_parameter": 1.2, "slope_cm-1_per_GPa": 5.0, "kinetic_energy_and_motion": "O 71%, Al 29%"}, {"frequency_cm-1": 510, "symmetry": "B1g", "allowed_in": "Raman", "gruneisen_parameter": 0.46, "slope_cm-1_per_GPa": 2.0, "kinetic_energy_and_motion": "Al 50%, O 50%"}, {"frequency_cm-1": 511, "symmetry": "Ag", "allowed_in": "Raman", "gruneisen_parameter": 0.49, "slope_cm-1_per_GPa": 2.1, "kinetic_energy_and_motion": "O 54%, Al 46%"}, {"frequency_cm-1": 511, "symmetry": "Au", "allowed_in": "neither Raman nor infrared", "gruneisen_parameter": 0.82, "slope_cm-1_per_GPa": 3.5, "kinetic_energy_and_motion": "O 57%, Al 43%; stretches Al–O"}, {"frequency_cm-1": 513, "symmetry": "B1u", "allowed_in": "infrared", "gruneisen_parameter": 0.68, "slope_cm-1_per_GPa": 2.9, "kinetic_energy_and_motion": "O 51%, Al 49%; stretches Al–O"}, {"frequency_cm-1": 520, "symmetry": "Au", "allowed_in": "neither Raman nor infrared", "gruneisen_parameter": 0.99, "slope_cm-1_per_GPa": 4.3, "kinetic_energy_and_motion": "O 58%, Al 42%"}, {"frequency_cm-1": 524, "symmetry": "B2u", "allowed_in": "infrared", "gruneisen_parameter": 0.82, "slope_cm-1_per_GPa": 3.6, "kinetic_energy_and_motion": "O 50%, Al 49%"}, {"frequency_cm-1": 534, "symmetry": "B1u", "allowed_in": "infrared", "gruneisen_parameter": 1.27, "slope_cm-1_per_GPa": 5.6, "kinetic_energy_and_motion": "O 55%, Al 45%; stretches Al–O"}, {"frequency_cm-1": 534, "symmetry": "Au", "allowed_in": "neither Raman nor infrared", "gruneisen_parameter": 1.25, "slope_cm-1_per_GPa": 5.5, "kinetic_energy_and_motion": "O 58%, Al 42%; stretches Al–O"}, {"frequency_cm-1": 535, "symmetry": "B3u", "allowed_in": "infrared", "gruneisen_parameter": 1.22, "slope_cm-1_per_GPa": 5.4, "kinetic_energy_and_motion": "O 68%, Al 32%; stretches Al–O"}, {"frequency_cm-1": 535, "symmetry": "B2g", "allowed_in": "Raman", "gruneisen_parameter": 0.84, "slope_cm-1_per_GPa": 3.7, "kinetic_energy_and_motion": "O 76%, Al 24%; stretches Al–O"}, {"frequency_cm-1": 538, "symmetry": "B1g", "allowed_in": "Raman", "gruneisen_parameter": 0.53, "slope_cm-1_per_GPa": 2.4, "kinetic_energy_and_motion": "Al 54%, O 46%"}, {"frequency_cm-1": 538, "symmetry": "B2u", "allowed_in": "infrared", "gruneisen_parameter": 1.06, "slope_cm-1_per_GPa": 4.8, "kinetic_energy_and_motion": "O 77%, Al 23%; stretches Al–O"}, {"frequency_cm-1": 546, "symmetry": "B2u", "allowed_in": "infrared", "gruneisen_parameter": 0.92, "slope_cm-1_per_GPa": 4.1, "kinetic_energy_and_motion": "O 54%, Al 45%; stretches Al–O"}, {"frequency_cm-1": 548, "symmetry": "B3g", "allowed_in": "Raman", "gruneisen_parameter": 0.83, "slope_cm-1_per_GPa": 3.8, "kinetic_energy_and_motion": "O 80%, Al 20%; stretches Al–O"}, {"frequency_cm-1": 548, "symmetry": "B3u", "allowed_in": "infrared", "gruneisen_parameter": 1.06, "slope_cm-1_per_GPa": 4.8, "kinetic_energy_and_motion": "O 78%, Al 22%; stretches Al–O"}, {"frequency_cm-1": 562, "symmetry": "B3u", "allowed_in": "infrared", "gruneisen_parameter": 0.87, "slope_cm-1_per_GPa": 4.0, "kinetic_energy_and_motion": "O 63%, Al 37%"}, {"frequency_cm-1": 572, "symmetry": "B2u", "allowed_in": "infrared", "gruneisen_parameter": 0.85, "slope_cm-1_per_GPa": 4.0, "kinetic_energy_and_motion": "O 72%, Al 27%"}, {"frequency_cm-1": 573, "symmetry": "Ag", "allowed_in": "Raman", "gruneisen_parameter": 0.75, "slope_cm-1_per_GPa": 3.5, "kinetic_energy_and_motion": "O 94%"}, {"frequency_cm-1": 575, "symmetry": "B1g", "allowed_in": "Raman", "gruneisen_parameter": 0.69, "slope_cm-1_per_GPa": 3.3, "kinetic_energy_and_motion": "O 95%"}, {"frequency_cm-1": 578, "symmetry": "B1u", "allowed_in": "infrared", "gruneisen_parameter": 0.95, "slope_cm-1_per_GPa": 4.5, "kinetic_energy_and_motion": "Al 56%, O 44%"}, {"frequency_cm-1": 580, "symmetry": "B2g", "allowed_in": "Raman", "gruneisen_parameter": 0.99, "slope_cm-1_per_GPa": 4.8, "kinetic_energy_and_motion": "Al 52%, O 48%"}, {"frequency_cm-1": 587, "symmetry": "Ag", "allowed_in": "Raman", "gruneisen_parameter": 0.96, "slope_cm-1_per_GPa": 4.7, "kinetic_energy_and_motion": "O 58%, Al 42%; stretches Al–O"}, {"frequency_cm-1": 590, "symmetry": "B1g", "allowed_in": "Raman", "gruneisen_parameter": 0.99, "slope_cm-1_per_GPa": 4.8, "kinetic_energy_and_motion": "O 64%, Al 36%; stretches Al–O"}, {"frequency_cm-1": 597, "symmetry": "Au", "allowed_in": "neither Raman nor infrared", "gruneisen_parameter": 0.82, "slope_cm-1_per_GPa": 4.1, "kinetic_energy_and_motion": "Al 57%, O 43%; stretches Al–O"}, {"frequency_cm-1": 597, "symmetry": "B3g", "allowed_in": "Raman", "gruneisen_parameter": 0.9, "slope_cm-1_per_GPa": 4.5, "kinetic_energy_and_motion": "Al 60%, O 40%; stretches Al–O"}, {"frequency_cm-1": 600, "symmetry": "B3u", "allowed_in": "infrared", "gruneisen_parameter": 0.94, "slope_cm-1_per_GPa": 4.7, "kinetic_energy_and_motion": "Al 72%, O 28%; stretches Al–O"}, {"frequency_cm-1": 604, "symmetry": "B2u", "allowed_in": "infrared", "gruneisen_parameter": 0.97, "slope_cm-1_per_GPa": 4.8, "kinetic_energy_and_motion": "Al 73%, O 27%; stretches Al–O"}, {"frequency_cm-1": 605, "symmetry": "Ag", "allowed_in": "Raman", "gruneisen_parameter": 0.68, "slope_cm-1_per_GPa": 3.4, "kinetic_energy_and_motion": "Al 65%, O 35%; stretches Al–O"}, {"frequency_cm-1": 610, "symmetry": "B3u", "allowed_in": "infrared", "gruneisen_parameter": 0.7, "slope_cm-1_per_GPa": 3.5, "kinetic_energy_and_motion": "Al 71%, O 29%; stretches Al–O"}, {"frequency_cm-1": 617, "symmetry": "Ag", "allowed_in": "Raman", "gruneisen_parameter": 0.93, "slope_cm-1_per_GPa": 4.7, "kinetic_energy_and_motion": "O 86%; stretches Al–O"}, {"frequency_cm-1": 623, "symmetry": "B1g", "allowed_in": "Raman", "gruneisen_parameter": 0.87, "slope_cm-1_per_GPa": 4.5, "kinetic_energy_and_motion": "O 96%; stretches Al–O"}, {"frequency_cm-1": 631, "symmetry": "B3u", "allowed_in": "infrared", "gruneisen_parameter": 0.92, "slope_cm-1_per_GPa": 4.8, "kinetic_energy_and_motion": "O 56%, Al 44%"}, {"frequency_cm-1": 632, "symmetry": "B2u", "allowed_in": "infrared", "gruneisen_parameter": 0.92, "slope_cm-1_per_GPa": 4.8, "kinetic_energy_and_motion": "O 56%, Al 43%; stretches Al–O"}, {"frequency_cm-1": 640, "symmetry": "Ag", "allowed_in": "Raman", "gruneisen_parameter": 0.79, "slope_cm-1_per_GPa": 4.2, "kinetic_energy_and_motion": "O 66%, Al 34%; stretches Al–O"}, {"frequency_cm-1": 650, "symmetry": "B3u", "allowed_in": "infrared", "gruneisen_parameter": 0.91, "slope_cm-1_per_GPa": 4.9, "kinetic_energy_and_motion": "O 54%, Al 46%; stretches Al–O"}, {"frequency_cm-1": 650, "symmetry": "B1u", "allowed_in": "infrared", "gruneisen_parameter": 0.77, "slope_cm-1_per_GPa": 4.1, "kinetic_energy_and_motion": "O 60%, Al 40%; stretches Al–O"}, {"frequency_cm-1": 652, "symmetry": "Au", "allowed_in": "neither Raman nor infrared", "gruneisen_parameter": 0.77, "slope_cm-1_per_GPa": 4.1, "kinetic_energy_and_motion": "O 56%, Al 44%; stretches Al–O"}, {"frequency_cm-1": 653, "symmetry": "B2u", "allowed_in": "infrared", "gruneisen_parameter": 0.99, "slope_cm-1_per_GPa": 5.3, "kinetic_energy_and_motion": "Al 54%, O 46%; stretches Al–O"}, {"frequency_cm-1": 657, "symmetry": "B1g", "allowed_in": "Raman", "gruneisen_parameter": 0.84, "slope_cm-1_per_GPa": 4.6, "kinetic_energy_and_motion": "O 63%, Al 37%; stretches Al–O"}, {"frequency_cm-1": 668, "symmetry": "Ag", "allowed_in": "Raman", "gruneisen_parameter": 0.99, "slope_cm-1_per_GPa": 5.5, "kinetic_energy_and_motion": "O 51%, Al 49%; stretches Al–O"}, {"frequency_cm-1": 669, "symmetry": "B1g", "allowed_in": "Raman", "gruneisen_parameter": 1.08, "slope_cm-1_per_GPa": 6.0, "kinetic_energy_and_motion": "Al 56%, O 44%; stretches Al–O"}, {"frequency_cm-1": 669, "symmetry": "B2g", "allowed_in": "Raman", "gruneisen_parameter": 0.89, "slope_cm-1_per_GPa": 4.9, "kinetic_energy_and_motion": "Al 55%, O 45%; stretches Al–O"}, {"frequency_cm-1": 671, "symmetry": "B1u", "allowed_in": "infrared", "gruneisen_parameter": 0.87, "slope_cm-1_per_GPa": 4.8, "kinetic_energy_and_motion": "Al 56%, O 44%; stretches Al–O"}, {"frequency_cm-1": 678, "symmetry": "B2u", "allowed_in": "infrared", "gruneisen_parameter": 0.74, "slope_cm-1_per_GPa": 4.2, "kinetic_energy_and_motion": "Al 61%, O 39%; stretches Al–O"}, {"frequency_cm-1": 698, "symmetry": "B3u", "allowed_in": "infrared", "gruneisen_parameter": 0.88, "slope_cm-1_per_GPa": 5.1, "kinetic_energy_and_motion": "O 54%, Al 46%; stretches Al–O"}, {"frequency_cm-1": 701, "symmetry": "B2u", "allowed_in": "infrared", "gruneisen_parameter": 0.87, "slope_cm-1_per_GPa": 5.0, "kinetic_energy_and_motion": "O 56%, Al 44%; stretches Al–O"}, {"frequency_cm-1": 706, "symmetry": "B1g", "allowed_in": "Raman", "gruneisen_parameter": 0.75, "slope_cm-1_per_GPa": 4.4, "kinetic_energy_and_motion": "O 52%, Al 47%; stretches Al–O"}, {"frequency_cm-1": 722, "symmetry": "B2g", "allowed_in": "Raman", "gruneisen_parameter": 0.8, "slope_cm-1_per_GPa": 4.8, "kinetic_energy_and_motion": "O 75%, Al 25%; stretches Al–O"}, {"frequency_cm-1": 724, "symmetry": "B3g", "allowed_in": "Raman", "gruneisen_parameter": 0.84, "slope_cm-1_per_GPa": 5.1, "kinetic_energy_and_motion": "O 73%, Al 27%; stretches Al–O"}, {"frequency_cm-1": 736, "symmetry": "B2g", "allowed_in": "Raman", "gruneisen_parameter": 0.92, "slope_cm-1_per_GPa": 5.6, "kinetic_energy_and_motion": "O 76%, Al 24%; stretches Al–O"}, {"frequency_cm-1": 737, "symmetry": "B3g", "allowed_in": "Raman", "gruneisen_parameter": 0.91, "slope_cm-1_per_GPa": 5.6, "kinetic_energy_and_motion": "O 76%, Al 24%; stretches Al–O"}, {"frequency_cm-1": 754, "symmetry": "B1u", "allowed_in": "infrared", "gruneisen_parameter": 0.67, "slope_cm-1_per_GPa": 4.2, "kinetic_energy_and_motion": "O 78%, Al 22%; stretches Al–O"}, {"frequency_cm-1": 758, "symmetry": "Au", "allowed_in": "neither Raman nor infrared", "gruneisen_parameter": 0.72, "slope_cm-1_per_GPa": 4.5, "kinetic_energy_and_motion": "O 76%, Al 24%; stretches Al–O"}, {"frequency_cm-1": 759, "symmetry": "B2u", "allowed_in": "infrared", "gruneisen_parameter": 0.75, "slope_cm-1_per_GPa": 4.7, "kinetic_energy_and_motion": "O 70%, Al 30%; stretches Al–O"}, {"frequency_cm-1": 785, "symmetry": "B1u", "allowed_in": "infrared", "gruneisen_parameter": 0.62, "slope_cm-1_per_GPa": 4.0, "kinetic_energy_and_motion": "O 77%, Al 23%; stretches Al–O"}, {"frequency_cm-1": 786, "symmetry": "B2g", "allowed_in": "Raman", "gruneisen_parameter": 0.47, "slope_cm-1_per_GPa": 3.0, "kinetic_energy_and_motion": "O 75%, Al 25%; stretches Al–O"}, {"frequency_cm-1": 787, "symmetry": "Au", "allowed_in": "neither Raman nor infrared", "gruneisen_parameter": 0.58, "slope_cm-1_per_GPa": 3.8, "kinetic_energy_and_motion": "O 74%, Al 26%; stretches Al–O"}, {"frequency_cm-1": 787, "symmetry": "B3g", "allowed_in": "Raman", "gruneisen_parameter": 0.54, "slope_cm-1_per_GPa": 3.5, "kinetic_energy_and_motion": "O 72%, Al 28%; stretches Al–O"}, {"frequency_cm-1": 789, "symmetry": "Ag", "allowed_in": "Raman", "gruneisen_parameter": 0.54, "slope_cm-1_per_GPa": 3.5, "kinetic_energy_and_motion": "O 73%, Al 27%; stretches Al–O"}, {"frequency_cm-1": 789, "symmetry": "B3u", "allowed_in": "infrared", "gruneisen_parameter": 0.54, "slope_cm-1_per_GPa": 3.5, "kinetic_energy_and_motion": "O 73%, Al 27%; stretches Al–O"}, {"frequency_cm-1": 791, "symmetry": "Au", "allowed_in": "neither Raman nor infrared", "gruneisen_parameter": 0.77, "slope_cm-1_per_GPa": 5.0, "kinetic_energy_and_motion": "O 75%, Al 25%; stretches Al–O"}, {"frequency_cm-1": 793, "symmetry": "B1u", "allowed_in": "infrared", "gruneisen_parameter": 0.62, "slope_cm-1_per_GPa": 4.1, "kinetic_energy_and_motion": "O 76%, Al 24%; stretches Al–O"}, {"frequency_cm-1": 800, "symmetry": "B3g", "allowed_in": "Raman", "gruneisen_parameter": 1.01, "slope_cm-1_per_GPa": 6.7, "kinetic_energy_and_motion": "O 74%, Al 26%; stretches Al–O"}, {"frequency_cm-1": 802, "symmetry": "B2g", "allowed_in": "Raman", "gruneisen_parameter": 0.95, "slope_cm-1_per_GPa": 6.3, "kinetic_energy_and_motion": "O 73%, Al 27%; stretches Al–O"}, {"frequency_cm-1": 806, "symmetry": "B3u", "allowed_in": "infrared", "gruneisen_parameter": 0.82, "slope_cm-1_per_GPa": 5.5, "kinetic_energy_and_motion": "O 63%, Al 37%; stretches Al–O"}, {"frequency_cm-1": 811, "symmetry": "B1g", "allowed_in": "Raman", "gruneisen_parameter": 0.73, "slope_cm-1_per_GPa": 4.9, "kinetic_energy_and_motion": "O 84%, Al 16%; stretches Al–O"}, {"frequency_cm-1": 812, "symmetry": "Au", "allowed_in": "neither Raman nor infrared", "gruneisen_parameter": 0.97, "slope_cm-1_per_GPa": 6.5, "kinetic_energy_and_motion": "O 73%, Al 27%; stretches Al–O"}, {"frequency_cm-1": 812, "symmetry": "B1u", "allowed_in": "infrared", "gruneisen_parameter": 0.97, "slope_cm-1_per_GPa": 6.5, "kinetic_energy_and_motion": "O 73%, Al 27%; stretches Al–O"}, {"frequency_cm-1": 812, "symmetry": "Ag", "allowed_in": "Raman", "gruneisen_parameter": 0.74, "slope_cm-1_per_GPa": 5.0, "kinetic_energy_and_motion": "O 84%, Al 16%; stretches Al–O"}, {"frequency_cm-1": 841, "symmetry": "B2u", "allowed_in": "infrared", "gruneisen_parameter": 0.61, "slope_cm-1_per_GPa": 4.3, "kinetic_energy_and_motion": "O 70%, Al 30%; stretches Al–O"}, {"frequency_cm-1": 849, "symmetry": "B1g", "allowed_in": "Raman", "gruneisen_parameter": 0.38, "slope_cm-1_per_GPa": 2.7, "kinetic_energy_and_motion": "O 72%, Al 28%; stretches Al–O"}, {"frequency_cm-1": 859, "symmetry": "B2g", "allowed_in": "Raman", "gruneisen_parameter": 0.68, "slope_cm-1_per_GPa": 4.9, "kinetic_energy_and_motion": "O 84%, Al 16%; stretches Al–O"}, {"frequency_cm-1": 859, "symmetry": "B1u", "allowed_in": "infrared", "gruneisen_parameter": 0.68, "slope_cm-1_per_GPa": 4.9, "kinetic_energy_and_motion": "O 84%, Al 16%; stretches Al–O"}, {"frequency_cm-1": 865, "symmetry": "B2u", "allowed_in": "infrared", "gruneisen_parameter": 0.74, "slope_cm-1_per_GPa": 5.3, "kinetic_energy_and_motion": "O 71%, Al 29%; stretches Al–O"}, {"frequency_cm-1": 873, "symmetry": "B3g", "allowed_in": "Raman", "gruneisen_parameter": 0.89, "slope_cm-1_per_GPa": 6.4, "kinetic_energy_and_motion": "O 77%, Al 23%; stretches Al–O"}, {"frequency_cm-1": 874, "symmetry": "B3u", "allowed_in": "infrared", "gruneisen_parameter": 0.84, "slope_cm-1_per_GPa": 6.1, "kinetic_energy_and_motion": "O 73%, Al 27%; stretches Al–O"}, {"frequency_cm-1": 878, "symmetry": "Au", "allowed_in": "neither Raman nor infrared", "gruneisen_parameter": 0.84, "slope_cm-1_per_GPa": 6.1, "kinetic_energy_and_motion": "O 76%, Al 24%; stretches Al–O"}, {"frequency_cm-1": 889, "symmetry": "B2g", "allowed_in": "Raman", "gruneisen_parameter": 0.89, "slope_cm-1_per_GPa": 6.6, "kinetic_energy_and_motion": "O 79%, Al 21%; stretches Al–O"}, {"frequency_cm-1": 891, "symmetry": "Ag", "allowed_in": "Raman", "gruneisen_parameter": 0.85, "slope_cm-1_per_GPa": 6.2, "kinetic_energy_and_motion": "O 69%, Al 31%; stretches Al–O"}, {"frequency_cm-1": 892, "symmetry": "B1g", "allowed_in": "Raman", "gruneisen_parameter": 0.84, "slope_cm-1_per_GPa": 6.2, "kinetic_energy_and_motion": "O 69%, Al 31%; stretches Al–O"}, {"frequency_cm-1": 902, "symmetry": "B1u", "allowed_in": "infrared", "gruneisen_parameter": 0.85, "slope_cm-1_per_GPa": 6.3, "kinetic_energy_and_motion": "O 76%, Al 24%; stretches Al–O"}, {"frequency_cm-1": 914, "symmetry": "B2u", "allowed_in": "infrared", "gruneisen_parameter": 0.84, "slope_cm-1_per_GPa": 6.3, "kinetic_energy_and_motion": "O 77%, Al 23%; stretches Al–O"}, {"frequency_cm-1": 919, "symmetry": "B3g", "allowed_in": "Raman", "gruneisen_parameter": 0.7, "slope_cm-1_per_GPa": 5.3, "kinetic_energy_and_motion": "O 81%, Al 19%; stretches Al–O"}, {"frequency_cm-1": 924, "symmetry": "Au", "allowed_in": "neither Raman nor infrared", "gruneisen_parameter": 0.71, "slope_cm-1_per_GPa": 5.5, "kinetic_energy_and_motion": "O 79%, Al 21%; stretches Al–O"}, {"frequency_cm-1": 952, "symmetry": "B3u", "allowed_in": "infrared", "gruneisen_parameter": 0.79, "slope_cm-1_per_GPa": 6.2, "kinetic_energy_and_motion": "O 73%, Al 26%; stretches Al–O"}, {"frequency_cm-1": 952, "symmetry": "Ag", "allowed_in": "Raman", "gruneisen_parameter": 0.78, "slope_cm-1_per_GPa": 6.1, "kinetic_energy_and_motion": "O 74%, Al 25%; stretches Al–O"}, {"frequency_cm-1": 966, "symmetry": "B1g", "allowed_in": "Raman", "gruneisen_parameter": 0.76, "slope_cm-1_per_GPa": 6.1, "kinetic_energy_and_motion": "O 71%, Al 29%; stretches Al–O"}], "bulk_modulus_GPa": 121, "percent_change_of_axes_for_1_percent_of_volume": {"a": 0.26, "b": 0.48, "c": 0.26}}, "structure": {"cell": {"a": 4.883, "b": 21.936, "c": 8.404}, "sites": [["Sr", "4g", 0.0392, 0.1545, 0], ["Sr", "4g", 0.3818, 0.6386, 0], ["Al", "2a", 0, 0, 0], ["Al", "2c", 0, 0.5, 0], ["Al", "4e", 0, 0, 0.3331], ["Al", "8h", 0.0085, 0.4256, 0.321], ["Al", "8h", 0.1191, 0.286, 0.2054], ["O", "4g", 0.062, 0.2966, 0], ["O", "4g", 0.3294, 0.4551, 0], ["O", "4g", 0.3267, 0.0558, 0], ["O", "8h", 0.0033, 0.6537, 0.3187], ["O", "8h", 0.0246, 0.7843, 0.2629], ["O", "8h", 0.1504, 0.9513, 0.163], ["O", "8h", 0.1773, 0.5482, 0.1583]], "relaxed_in": "r²SCAN", "starting_structure": "a measured one from the Crystallography Open Database"}, "ground_state": {"method": "r²SCAN", "program": "dft", "energy_above_hull_meV_per_atom": 0, "magnetic_order": "none"}, "notes_on_the_results": {"notes": ["A separate calculation of its harmonic spectrum, by frozen waves, found no imaginary mode at its own wavevectors."]}, "run_times": {"this_property": ["r²SCAN relaxation in a fixed cell, 6 runs (76 atoms, 48 k-points): from 54 s (2 steps) to 1.9 min (6 steps) on 16 vCPUs (AMD EPYC), summing to 8.4 min.", "r²SCAN DFPT Γ-point phonons with their ground state, 3 runs (76 atoms, 12 k-points): 3.8 to 4.2 min each on 16 vCPUs (AMD EPYC), summing to 12 min.", "Together these used 5.4 vCPU-hours."]}}